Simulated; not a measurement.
{"formula": "La6Ag5Au", "space_group": "Cmmm", "property": "Bader charges", "method": {"name": "r²SCAN, with Bader's analysis of the density", "program": "our DFT code", "known_error": "In our tests on over 100 crystals, our DFT code's and VASP's mean charges of an element differed by 0.01 e in the median, and by about 0.3 e at most, in perchlorates, where our DFT code's match a calculation with all the electrons."}, "notes": ["A Bader charge is not an oxidation state: in a salt it's usually smaller, and in an alloy it also counts how the atoms share the space.", "Our own script averages the atoms' charges, and gives any maximum of the density on a bond between two like atoms of a non-metal or metalloid to those atoms.", "Electrons between the atoms, as in an electride, count as an atom's unless the density has a maximum there.", "The values leave out spin–orbit coupling."], "structure": {"cell": {"a": 5.375, "b": 16.158, "c": 7.626}, "sites": [["La", "4k", 0, 0, 0.2562], ["La", "8n", 0, 0.3365, 0.2511], ["Ag", "2b", 0.5, 0, 0], ["Ag", "4i", 0, 0.1675, 0], ["Ag", "4j", 0, 0.1735, 0.5], ["Au", "2c", 0.5, 0, 0.5]], "relaxed_in": "r²SCAN", "starting_structure": "a calculated one from the Alexandria database"}, "values": {"mean_charges_e": {"La": 1.35, "Ag": -1.28, "Au": -1.72}, "mean_basin_volumes_Å3": {"La": 24.5, "Ag": 30.2, "Au": 33.0}}, "ground_state": {"method": "r²SCAN", "program": "our DFT code", "energy_above_hull_meV_per_atom": 15, "magnetic_order": "none"}, "run_times": {"this_property": ["Our DFT code, r²SCAN single point with Bader charges (12 atoms, 270 k-points): 17 s on 16 vCPUs (AMD EPYC)."]}}